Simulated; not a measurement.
{"defect": "C in place of O", "passivant": "H", "place": "3.4 Å into the β-Ga₂O₃ from interface 1, β-Ga₂O₃(-201) under amorphous Al₂O₃", "stack": "amorphous Al₂O₃ on β-Ga₂O₃(-201)", "series": ["H beside an impurity on one O site of β-Ga₂O₃ (at O103) in a stack of amorphous Al₂O₃ on β-Ga₂O₃(-201), by the impurity", "H beside C on the O site of β-Ga₂O₃ in a stack of amorphous Al₂O₃ on β-Ga₂O₃(-201), by its depth at interface 1, β-Ga₂O₃(-201) under amorphous Al₂O₃"], "model": "The clean cell has 270 atoms and is 10.6 × 10.6 Å in the plane. It repeats 14 Å of β-Ga₂O₃ and 11 Å of amorphous Al₂O₃, with no vacuum. The periodic stack has 14 Å of β-Ga₂O₃(-201), at its own lattice, and 11 Å of amorphous Al₂O₃, with two abrupt interfaces and no hydrogen. The glass was melted and quenched between the crystal's faces, with springs to keep the crystal whole, on the learned potential NEP89, and then annealed on the learned potential PET-MAD, while a restraint kept the layers from polarising along the normal. This one was chosen from 8 that r²SCAN relaxed, by their energies, gaps, built-in fields and odd coordinations. r²SCAN aged it by keeping whichever of 350 local disturbances lowered it, and relaxed its atoms and its period. It keeps a mean in-plane tension of 4 GPa, the interfaces' own included. It is one model of many possible local structures. The Al₂O₃ has partly ordered, following the crystal, with its O in five planes, so it is no true glass, though its band edges are taken as the glass's.", "method": "Plane-wave PAW DFT in our DFT code, with waves that fade out about a cutoff of 510 eV and end at 561, the one k-point (¼, ¼, ¼) and 0.01 eV of Gaussian smearing. The meta-GGA r²SCAN and the screened hybrid HSE06 each relaxed all the atoms, at a fixed lattice. The learned potential PET-MAD, which knows no charge, relaxed 94 starts of the bare defect and 136 with the passivant, and proposed their forms. Rough neutral single points, and then the relaxed states' orbitals, suggested which charges could be stable with the Fermi level between about 0.0 and 4.4 eV on HSE06's scale below. No charge past ±4 was tried, nor past ±2 in a cell that differs from the clean one only by an O atom or an added H. This case is an exception, as its search went on to +7. r²SCAN relaxed the likeliest forms, and any that were built by rule, with the charge +6, +4, +3, +2, +1, 0, −1 or −2 when bare and +7, +5, +4, +3, +2, +1, 0, −1 or −3 with the passivant. In each charge that the bare defect or the passivated one held, it also relaxed any new form among the lowest two that another learned potential found from those forms and 32 or more distortions. For the bare and the passivated defect that search had two rounds, whose starts and forms are counted together, repeats included. The second had more and other distortions, and handed up to twice as many forms to r²SCAN. In the end, in the model of the images, one Gaussian and its dipole were replaced, unless that gave a lower energy, by three Gaussian charges of either sign, at the defect's centre and 4 Å above and below it, which add up to its own and are fitted to the far atoms' potential. The forms were then ranked again. HSE06 relaxed the lowest of them, and further starts. Each charge's lowest state was then solved again with a free spin and a search for lower electronic states. A charge counts only if it stays at the defect, and its periodic images are removed by this study's own solution of Komsa and Pasquarello's model for layered dielectrics. The single points are only of the charges that HSE06 holds. So small a cell can't show a shallow level. A layer's band edges are calculated apart, in the same functional on a k-mesh, and lined up by the potential at its inner atoms. They are the bulk material's, and lack a thin layer's confinement, though a monolayer's are those of the lone sheet. A crystal's have r²SCAN's shift from spin–orbit coupling, which nothing else has, and a glass's lie in the tails of its bands. No energy has vibrations or temperature.", "known_errors": "Against 10 measured activation energies of H₂'s reaction with dangling bonds and of the H's loss, with zero-point terms, HSE06 was 0.35 eV off on average (16% of their size). That missed our marks, but beat predicting no change between like cases. The others' mean misses were: HISS 0.36 eV (17%), r²SCAN 0.39 eV (18%). At the Si and Ge of a channel, its barriers counted from H₂ in the gas were on average 0.33 eV too low (21%), and its energies to free an H atom 0.48 eV too high (18%). Some of the measured barriers count from H₂ dissolved in the oxide, which could move that first error by 0.1 eV (6%) either way. Those are all in Si, SiGe, SiC or SiO₂, and no other material's, passivant's or step's energy was checked. r²SCAN's anharmonic X–H stretches were on average 2.6% from 12 measured ones, some of them on free surfaces. That failed our check, as it did no better between like cases than predicting no change. Against 10 measured levels of dangling bonds at Si and SiC under SiO₂, HSE06 was 0.58 eV off on average (28% of the gap). That failed our check, as it did no better between like cases than predicting no change. On Si its +1/0 levels were on average 0.31 eV too low (28%), and its 0/−1 levels 0.13 eV too high (12%). On SiC those of a C adatom over a second-layer C, which may not be the measured centre, were 2.01 eV too high (62%). Against 46 measured levels of main-group defects in bulk crystals, placed in the middle of such stacks' channels, HSE06 gave a value for 43, and was 0.13 eV off on average (7% of the gap). That missed our marks, but beat predicting no change between like cases. Against 24 measured levels of transition metals placed likewise, HSE06 was 0.18 eV off on average (13% of the gap). That passed our check. Against 9 measured levels in insulators, which are less surely assigned, HSE06 gave a value for 7, and was 0.54 eV off on average (8% of the insulator's calculated gap), mostly too low. That missed our marks, but beat predicting no change between like cases. Against 36 measured valence offsets at insulators, HSE06 was 0.73 eV off on average (36% of their size), mostly too low. That missed our marks, but beat predicting no change between like cases. HSE06's isotropic hyperfine couplings were a median of 22% from 9 measured ones. That missed our marks, but beat predicting no change between like cases. This stack's HSE06 barrier for holes from β-Ga₂O₃ into amorphous Al₂O₃, as a mean over its interfaces, is 0.77 eV (14% of the latter layer's calculated gap) under the median of 3 laboratories' measurements, which span 0.8 eV. A 4×4 k-mesh moved r²SCAN's formation energies of seven defects by up to 0.03 eV (about 1%) in a stack on Si that is 12 Å wide, and a Si vacancy's by 0.18 eV (about 5%) in one of 11 Å. The search for forms had one round unless the method says two, and it can miss a lower one, above all in a glass. After one round, a harder search put some charge over 0.1 eV lower in r²SCAN in 18 of 70 random defects, by 0.55 eV on average (19% of those formation energies) and up to 1.3. After two, a third round did so in 8 of 50 others, by 0.47 eV on average (23% of those formation energies) and up to 1.0. A state with fewer than two unpaired electrons had our DFT code's light search for lower electronic states, and its standard one lowered none of 180 such states. In 139 defects, VASP's r²SCAN levels on the same structures differed by 0.02 eV on average (0.8% of the first layer's HSE06 gap). In 73 cases drawn at random, a wider search from another seed found a passivated form over 0.1 eV lower in r²SCAN for 21, by up to 3.44 eV (74% of its binding energy). In 69 cases, VASP's r²SCAN binding energy on the same structures differed by 0.03 eV on average (0.5%).", "notes": ["In HSE06's charge +5 and +4 the passivant isn't bonded to C271, as it is in the rest. A level between the two sorts moves the passivant, which may have a barrier.", "The lone interstitial: In HSE06's charge +1 it brings the new bond O105–H271.", "In HSE06 the valence band of amorphous Al₂O₃ reaches into the gap of β-Ga₂O₃, to 0.69 eV, so a level or a Fermi level under that lies in that band.", "Bare: In HSE06 these atoms have left their sites in the clean stack, by up to 1.8 Å: in charge +4 and +3, C271. The energies and levels of such a charge include that rearrangement.", "Bare: In charge +4 it lies 4.5 Å into the β-Ga₂O₃ from interface 1, β-Ga₂O₃(-201) under amorphous Al₂O₃.", "With the passivant: In HSE06 these atoms have left their sites in the clean stack, by up to 1.8 Å: in charge +5, +4 and +3, C271. The energies and levels of such a charge include that rearrangement.", "With the passivant: In HSE06 the far atoms' potential fits the model of charge +5 poorly, so its correction is less sure."], "conventions": "Edges, levels and orbitals count from each functional's own valence edge of β-Ga₂O₃, where that layer comes nearest to the bare defect, though a lone interstitial inside that layer counts from the edge at its own place. A built-in field makes that edge vary with depth, which moves any energy that changes the charge. A binding energy is what it takes to remove the passivant, and a reaction energy is negative where passivation gives energy off. An energy at an edge or at mid-gap has the Fermi level there in β-Ga₂O₃, and each defect in its lowest held charge. Atoms keep their numbers in the clean stack, added ones follow those, and z runs across the layers. Each near atom is at its periodic image nearest the defect, so a bond may cross the cell's edge. An IAO charge is an atom's charge in our DFT code's intrinsic atomic orbitals.", "band_edges_eV": {"HSE06": {"β-Ga₂O₃": {"valence": 0.0, "conduction": 4.19}, "amorphous Al₂O₃": {"valence": 0.69, "conduction": 6.13}}, "HISS": {"β-Ga₂O₃": {"valence": 0.0, "conduction": 5.35}, "amorphous Al₂O₃": {"valence": 0.75, "conduction": 7.26}}, "TASK": {"β-Ga₂O₃": {"valence": 0.0, "conduction": 4.22}, "amorphous Al₂O₃": {"valence": 0.74, "conduction": 6.86}}, "r²SCAN": {"β-Ga₂O₃": {"valence": 0.0, "conduction": 3.02}, "amorphous Al₂O₃": {"valence": 0.68, "conduction": 5.05}}, "G₀W₀ from HSE06, in the bulk crystal, on HSE06's scale, with no like correction to the defect's levels": {"known_error": "G₀W₀'s edges aren't shown to be better than the hybrids'. It has no vertex terms or vibrations, its gap of Si is 1.41 eV, or 26% over the 1.12 measured at room temperature, and a start from r²SCAN made seven crystals' gaps 6 to 15% narrower.", "β-Ga₂O₃": {"valence": -1.09, "conduction": 4.38}}}, "binding_energy_eV": {"against a free H atom": {"with both in charge +4": {"HSE06": 1.97, "HISS": 2.07, "r²SCAN": 2.1}, "with both in charge +3": {"HSE06": 3.3, "HISS": 3.32, "r²SCAN": 3.31}, "with both in charge +2": {"HSE06": 2.73, "HISS": 2.84, "r²SCAN": 2.86}, "with both in charge +1": {"HSE06": 3.61, "HISS": 3.67, "r²SCAN": 3.6}, "with both in charge 0": {"HSE06": 3.93, "HISS": 3.94, "r²SCAN": 3.97}, "with both in charge −1": {"HSE06": 4.13, "HISS": 4.14, "r²SCAN": 4.09}, "at the valence edge": {"HSE06": 4.46, "HISS": 5.18, "r²SCAN": 3.55}, "at mid-gap": {"HSE06": 2.99, "HISS": 2.97, "r²SCAN": 3.22}, "at the conduction edge": {"HSE06": 3.9, "HISS": 3.78, "r²SCAN": 4.09}}, "against interstitial H, as found at one place 4.3 Å into the β-Ga₂O₃": {"at the valence edge, where HSE06 gives that the charge +1": {"HSE06": -0.84, "r²SCAN": -0.9}, "at mid-gap, where HSE06 gives that the charge +1": {"HSE06": -0.21, "r²SCAN": 0.28}, "at the conduction edge, where HSE06 gives that the charge +1": {"HSE06": 2.79, "r²SCAN": 2.66}}}, "reaction_energy_at_mid-gap_eV": {"exchanging atoms with H₂ molecules": {"HSE06": -0.73, "HISS": -0.71, "r²SCAN": -0.88}}, "effect on the gap of β-Ga₂O₃": {"bare, it has a deep level in the gap, though the search didn't reach charge +6, which may be lower; with the passivant, it has a deep level in the gap, though the search didn't reach charge +7, which may be lower": ["HSE06", "HISS", "TASK", "r²SCAN"]}, "lowest_held_charges_as_the_Fermi_level_rises_through_that_gap": {"bare": {"HSE06": ["+4", "+2", "+1", "−1", "−2"], "HISS": ["+4", "+2", "+1", "−1", "−2"], "TASK": ["+4", "+2", "0", "−1", "−2"], "r²SCAN": ["+4", "+2", "+1", "−1"]}, "passivated": {"HSE06": ["+5", "+3", "+1", "−1"], "HISS": ["+5", "+3", "+1", "−1"], "TASK": ["+5", "+3", "+1", "0", "−1"], "r²SCAN": ["+5", "+3", "+1", "0", "−1"]}}, "charge_transition_levels_eV": {"bare": {"+4/+3, which are never the lowest together in HSE06": {"HSE06": 2.41, "HISS": 3.03, "TASK": 1.48, "r²SCAN": 1.34}, "+4/+2": {"HSE06": 2.36, "HISS": 3.02, "TASK": 1.39, "r²SCAN": 1.33}, "+3/+2, which are never the lowest together in HSE06": {"HSE06": 2.31, "HISS": 3.02, "TASK": 1.3, "r²SCAN": 1.33}, "+2/+1": {"HSE06": 2.85, "HISS": 3.49, "TASK": 2.09, "r²SCAN": 1.89}, "+1/0, which are never the lowest together in HSE06": {"HSE06": 3.26, "HISS": 3.85, "TASK": 2.02, "r²SCAN": 2.17}, "+1/−1": {"HSE06": 3.02, "HISS": 3.66, "TASK": 2.17, "r²SCAN": 2.06}, "0/−1, which are never the lowest together in HSE06": {"HSE06": 2.77, "HISS": 3.47, "TASK": 2.32, "r²SCAN": 1.95}, "−1/−2": {"HSE06": 3.97, "HISS": 4.99, "TASK": 3.37, "r²SCAN": 3.15}}, "passivated": {"+5/+4, which are never the lowest together in HSE06": {"HSE06": 2.49, "HISS": 3.1, "TASK": 1.7, "r²SCAN": 1.44}, "+5/+3": {"HSE06": 1.78, "HISS": 2.44, "TASK": 0.91, "r²SCAN": 0.79}, "+4/+3, which are never the lowest together in HSE06": {"HSE06": 1.08, "HISS": 1.78, "TASK": 0.12, "r²SCAN": 0.14}, "+3/+2, which are never the lowest together in HSE06": {"HSE06": 2.88, "HISS": 3.5, "TASK": 1.84, "r²SCAN": 1.78}, "+3/+1": {"HSE06": 2.43, "HISS": 3.08, "TASK": 1.56, "r²SCAN": 1.46}, "+2/+1, which are never the lowest together in HSE06": {"HSE06": 1.98, "HISS": 2.66, "TASK": 1.28, "r²SCAN": 1.15}, "+1/0, which are never the lowest together in HSE06": {"HSE06": 2.94, "HISS": 3.59, "TASK": 1.85, "r²SCAN": 1.81}, "+1/−1": {"HSE06": 2.76, "HISS": 3.43, "TASK": 1.91, "r²SCAN": 1.81}, "0/−1, which are never the lowest together in HSE06": {"HSE06": 2.57, "HISS": 3.27, "TASK": 1.98, "r²SCAN": 1.82}}}, "agreement_of_the_functionals": {"spread_of_the_binding_energy_at_mid-gap": "0.25 eV, or 8% of HSE06's binding energy", "all_give_the_reaction_with_the_elements_one_sign": true}, "bare_at_mid-gap_in_HSE06": [{"charge": "+4", "net_spin_moment_mu_B": 0, "atoms": [{"atom": "C271", "bonds_angstrom": {"O105": 1.264, "O79": 1.283, "Ga41": 2.055}, "bond_angles_degrees": [118.2, 118.8, 120.3], "iao_charge": 0.36}, {"atom": "Ga32", "bonds_angstrom": {"O82": 1.882, "O67": 1.931, "O73": 1.956, "O63": 1.978, "O70": 2.063}, "iao_charge": 1.13, "iao_charge_in_the_clean_stack": 1.12}, {"atom": "O79", "bonds_angstrom": {"C271": 1.283, "Ga38": 1.979}, "bond_angles_degrees": [113.7], "iao_charge": -0.45, "iao_charge_in_the_clean_stack": -0.77}, {"atom": "Ga33", "bonds_angstrom": {"O86": 1.885, "O62": 1.9, "O76": 1.922, "O70": 1.97, "O65": 2.032}, "iao_charge": 1.13, "iao_charge_in_the_clean_stack": 1.12}, {"atom": "Ga47", "bonds_angstrom": {"O129": 1.794, "O145": 1.84, "O121": 1.841, "O255": 2.052}, "bond_angles_degrees": [83.3, 90.8, 91.3, 109.5, 112.3, 137.9], "iao_charge": 1.14, "iao_charge_in_the_clean_stack": 1.12}, {"atom": "O105", "bonds_angstrom": {"C271": 1.264, "Ga42": 1.989}, "bond_angles_degrees": [99.5], "iao_charge": -0.44, "iao_charge_in_the_clean_stack": -0.77}, {"atom": "O112", "bonds_angstrom": {"Ga38": 1.831, "Ga53": 2.008, "Ga54": 2.061}, "bond_angles_degrees": [96.9, 111.6, 115.6], "iao_charge": -0.76, "iao_charge_in_the_clean_stack": -0.74}, {"atom": "Ga48", "bonds_angstrom": {"O150": 1.897, "O130": 1.912, "O129": 1.936, "O109": 1.951, "O114": 1.959}, "iao_charge": 1.15, "iao_charge_in_the_clean_stack": 1.12}], "new_bonds_angstrom": {"Ga41–C271": 2.06, "Ga47–O255": 2.05, "O79–C271": 1.28, "O105–C271": 1.26, "Al153–O211": 1.97, "Al171–O217": 1.83, "Al186–O248": 1.97}, "broken_bonds_angstrom": {"Ga32–O79": 2.31, "Ga33–O79": 2.88, "Ga47–O105": 3.07, "Ga47–O112": 2.35, "Ga48–O105": 2.97, "O129–Al171": 2.62, "Al173–O248": 2.69, "Al181–O233": 2.41}, "largest_move_of_a_host_atom_angstrom": {"within 5 Å": 1.15, "beyond": 0.8}, "localised_orbitals": [{"eV": 3.74, "spin": "both", "filling": 0.0, "share_on_the_near_atoms": 0.65, "largest_shares": {"C271": 0.29, "O105": 0.09, "O79": 0.07, "Ga41": 0.05}}], "included_correction_for_periodic_images_eV": 1.71}], "passivated_in_HSE06": [{"charge": "+5", "net_spin_moment_mu_B": 0, "atoms": [{"atom": "C271", "bonds_angstrom": {"O105": 1.266, "O79": 1.279, "Ga41": 2.051}, "bond_angles_degrees": [118.4, 118.5, 120.3], "iao_charge": 0.37}, {"atom": "H272", "bonds_angstrom": {"O109": 0.963}, "iao_charge": 0.38}, {"atom": "Ga32", "bonds_angstrom": {"O82": 1.875, "O67": 1.925, "O73": 1.961, "O63": 1.973, "O70": 2.063}, "iao_charge": 1.14, "iao_charge_in_the_clean_stack": 1.12}, {"atom": "O79", "bonds_angstrom": {"C271": 1.279, "Ga38": 1.965}, "bond_angles_degrees": [115.1], "iao_charge": -0.45, "iao_charge_in_the_clean_stack": -0.77}, {"atom": "Ga33", "bonds_angstrom": {"O86": 1.879, "O62": 1.898, "O76": 1.946, "O70": 1.973, "O65": 2.022}, "iao_charge": 1.14, "iao_charge_in_the_clean_stack": 1.12}, {"atom": "Ga47", "bonds_angstrom": {"O129": 1.803, "O145": 1.837, "O121": 1.838, "O255": 2.026}, "bond_angles_degrees": [84.3, 89.5, 92.6, 111.0, 113.2, 135.6], "iao_charge": 1.15, "iao_charge_in_the_clean_stack": 1.12}, {"atom": "O105", "bonds_angstrom": {"C271": 1.266, "Ga42": 1.977}, "bond_angles_degrees": [99.8], "iao_charge": -0.45, "iao_charge_in_the_clean_stack": -0.77}, {"atom": "O112", "bonds_angstrom": {"Ga38": 1.834, "Ga53": 2.014, "Ga54": 2.04}, "bond_angles_degrees": [95.9, 112.6, 115.0], "iao_charge": -0.76, "iao_charge_in_the_clean_stack": -0.74}], "new_bonds_angstrom": {"Ga41–C271": 2.05, "Ga47–O255": 2.03, "O79–C271": 1.28, "O105–C271": 1.27, "O109–H272": 0.96, "Al153–O211": 1.94, "Al171–O217": 1.83, "Al186–O248": 1.96}, "broken_bonds_angstrom": {"Ga32–O79": 2.36, "Ga33–O79": 2.93, "Ga47–O105": 3.1, "Ga47–O112": 2.35, "Ga48–O105": 3.0, "O129–Al171": 2.55, "Al173–O248": 2.7, "Al181–O233": 2.44}, "largest_move_of_a_host_atom_angstrom": {"within 5 Å": 1.18, "beyond": 0.79}, "localised_orbitals": [{"eV": 3.52, "spin": "both", "filling": 0.0, "share_on_the_near_atoms": 0.53, "largest_shares": {"C271": 0.25, "O105": 0.07, "O79": 0.06, "Ga41": 0.05}}, {"eV": 3.8, "spin": "both", "filling": 0.0, "share_on_the_near_atoms": 0.49, "largest_shares": {"C271": 0.2, "O105": 0.07, "O79": 0.05}}], "included_correction_for_periodic_images_eV": 2.36}, {"charge": "+4", "net_spin_moment_mu_B": 1, "atoms": [{"atom": "C271", "bonds_angstrom": {"O79": 1.365, "O105": 1.386, "Ga41": 1.998}, "bond_angles_degrees": [110.7, 116.0, 117.4], "iao_charge": 0.07}, {"atom": "H272", "bonds_angstrom": {"O109": 0.962}, "iao_charge": 0.38}, {"atom": "Ga33", "bonds_angstrom": {"O86": 1.891, "O62": 1.922, "O76": 1.95, "O70": 1.979, "O65": 1.991}, "iao_charge": 1.13, "iao_charge_in_the_clean_stack": 1.12}, {"atom": "O79", "bonds_angstrom": {"C271": 1.365, "Ga38": 1.918, "Ga32": 2.198}, "bond_angles_degrees": [106.4, 115.4, 125.3], "iao_charge": -0.5, "iao_charge_in_the_clean_stack": -0.77}, {"atom": "Ga48", "bonds_angstrom": {"O150": 1.868, "O129": 1.87, "O130": 1.883, "O114": 1.945, "O109": 2.199}, "iao_charge": 1.15, "iao_charge_in_the_clean_stack": 1.12}, {"atom": "O105", "bonds_angstrom": {"C271": 1.386, "Ga42": 1.925, "Ga47": 2.184}, "bond_angles_degrees": [86.4, 100.9, 137.7], "iao_charge": -0.53, "iao_charge_in_the_clean_stack": -0.77}, {"atom": "O129", "bonds_angstrom": {"Ga47": 1.843, "Ga48": 1.87, "Ga54": 1.991}, "bond_angles_degrees": [100.6, 104.0, 112.1], "iao_charge": -0.75, "iao_charge_in_the_clean_stack": -0.79}, {"atom": "Al171", "bonds_angstrom": {"O224": 1.756, "O268": 1.773, "O255": 1.775, "O217": 1.819}, "bond_angles_degrees": [87.9, 94.4, 113.1, 113.9, 114.0, 127.1], "iao_charge": 1.35, "iao_charge_in_the_clean_stack": 1.35}], "new_bonds_angstrom": {"Ga41–C271": 2.0, "O79–C271": 1.36, "O105–C271": 1.39, "O109–H272": 0.96, "Al171–O217": 1.82, "Al186–O248": 1.98}, "broken_bonds_angstrom": {"Ga33–O79": 2.74, "Ga48–O105": 2.93, "O129–Al171": 2.74, "Al152–O217": 2.43, "Al173–O248": 2.66}, "largest_move_of_a_host_atom_angstrom": {"within 5 Å": 0.69, "beyond": 0.84}, "hirshfeld_spins": {"C271": 0.49, "O105": 0.12, "O79": 0.1}, "hyperfine_couplings_MHz": [{"atom": "C271", "isotope": "C-13", "isotropic": 121.4, "principal_values": [54.6, 54.9, 254.6]}, {"atom": "Ga42", "isotope": "Ga-69", "isotropic": 135.4, "principal_values": [126.2, 128.7, 151.2]}, {"atom": "Ga41", "isotope": "Ga-69", "isotropic": 98.1, "principal_values": [75.9, 85.4, 133.0]}, {"atom": "O105", "isotope": "O-17", "isotropic": -33.2, "principal_values": [-71.4, -15.3, -12.8]}], "localised_orbitals": [{"eV": 1.03, "spin": "up", "filling": 1.0, "share_on_the_near_atoms": 0.86, "largest_shares": {"C271": 0.47, "O105": 0.13, "O79": 0.12}}, {"eV": 3.64, "spin": "down", "filling": 0.0, "share_on_the_near_atoms": 0.62, "largest_shares": {"C271": 0.28, "Ga47": 0.08, "O105": 0.07, "O79": 0.05}}], "included_correction_for_periodic_images_eV": 1.46}, {"charge": "+3", "net_spin_moment_mu_B": 0, "atoms": [{"atom": "C271", "bonds_angstrom": {"H272": 1.092, "O73": 1.432, "O79": 1.435, "Ga41": 1.99}, "bond_angles_degrees": [104.3, 108.0, 108.0, 108.4, 109.4, 117.8], "iao_charge": 0.0}, {"atom": "H272", "bonds_angstrom": {"C271": 1.092}, "iao_charge": 0.13}, {"atom": "Ga31", "bonds_angstrom": {"O88": 1.898, "O61": 1.916, "O78": 1.933, "O69": 1.956, "O67": 2.0}, "iao_charge": 1.14, "iao_charge_in_the_clean_stack": 1.12}, {"atom": "O73", "bonds_angstrom": {"C271": 1.432, "Ga37": 1.915, "Ga32": 2.193}, "bond_angles_degrees": [86.7, 103.9, 127.6], "iao_charge": -0.56, "iao_charge_in_the_clean_stack": -0.77}, {"atom": "Ga33", "bonds_angstrom": {"O86": 1.9, "O62": 1.91, "O76": 1.922, "O65": 1.967, "O70": 1.986}, "iao_charge": 1.13, "iao_charge_in_the_clean_stack": 1.12}, {"atom": "O79", "bonds_angstrom": {"C271": 1.435, "Ga38": 1.915, "Ga32": 2.152}, "bond_angles_degrees": [88.2, 104.1, 127.8], "iao_charge": -0.56, "iao_charge_in_the_clean_stack": -0.77}], "new_bonds_angstrom": {"Ga41–C271": 1.99, "O73–C271": 1.43, "O79–C271": 1.43, "C271–H272": 1.09}, "broken_bonds_angstrom": {"Ga31–O73": 2.77, "Ga33–O79": 2.83}, "largest_move_of_a_host_atom_angstrom": {"within 5 Å": 0.65, "beyond": 0.18}, "included_correction_for_periodic_images_eV": 0.74, "near_atoms_angstrom": {"H272": [-0.4, 0.38, 0.12], "C271": [0.08, -0.11, -0.73], "O73": [0.67, 0.91, -1.55], "O79": [-0.95, -0.68, -1.55], "Ga41": [1.43, -1.52, -0.34], "Ga46": [0.84, 1.59, 1.9], "Ga47": [-1.63, -0.83, 1.89], "O112": [-2.55, 0.44, 0.71], "O111": [-0.39, 2.55, 0.72], "Ga37": [-0.34, 2.48, -1.14], "Ga38": [-2.5, 0.37, -1.15], "O121": [-0.9, 0.93, 2.7], "O105": [-2.02, -2.3, 0.63], "O63": [1.58, -1.69, -2.21], "O99": [0.85, -3.1, 0.33], "O144": [1.82, 0.23, 2.69], "Ga32": [0.38, -0.47, -3.23], "O145": [-0.33, -1.86, 2.71], "O87": [-1.98, 1.99, -1.77], "O69": [3.65, 0.54, -2.06], "O65": [-0.7, -3.69, -2.06], "O67": [2.06, 0.07, -4.05], "Ga31": [2.69, 1.78, -3.23], "O70": [-0.2, -2.13, -4.05], "Ga33": [-1.92, -2.71, -3.25], "O78": [3.13, 3.24, -2.04], "O76": [-3.39, -3.09, -2.07], "O88": [1.44, 2.81, -4.21], "O86": [-2.91, -1.42, -4.23], "O61": [4.34, 2.1, -4.15], "O62": [-2.28, -4.34, -4.19]}}, {"charge": "+2", "net_spin_moment_mu_B": 1, "atoms": [{"atom": "C271", "bonds_angstrom": {"H272": 1.087, "O79": 1.372, "Ga41": 1.95}, "bond_angles_degrees": [111.7, 114.6, 126.4], "iao_charge": -0.23}, {"atom": "H272", "bonds_angstrom": {"C271": 1.087}, "iao_charge": 0.14}, {"atom": "Ga33", "bonds_angstrom": {"O86": 1.901, "O62": 1.916, "O76": 1.921, "O65": 1.967, "O70": 1.98}, "iao_charge": 1.13, "iao_charge_in_the_clean_stack": 1.12}, {"atom": "O79", "bonds_angstrom": {"C271": 1.372, "Ga38": 1.923, "Ga32": 2.231}, "bond_angles_degrees": [104.8, 107.1, 122.7], "iao_charge": -0.49, "iao_charge_in_the_clean_stack": -0.77}], "new_bonds_angstrom": {"Ga41–C271": 1.95, "O79–C271": 1.37, "C271–H272": 1.09}, "broken_bonds_angstrom": {"Ga33–O79": 2.92}, "largest_move_of_a_host_atom_angstrom": {"within 5 Å": 0.76, "beyond": 0.11}, "hirshfeld_spins": {"C271": 0.51, "O79": 0.14, "Ga47": 0.08}, "hyperfine_couplings_MHz": [{"atom": "C271", "isotope": "C-13", "isotropic": 81.0, "principal_values": [16.6, 18.3, 208.1]}, {"atom": "Ga47", "isotope": "Ga-69", "isotropic": 162.6, "principal_values": [141.1, 142.8, 203.8]}, {"atom": "Ga41", "isotope": "Ga-69", "isotropic": -64.9, "principal_values": [-75.6, -70.5, -48.5]}, {"atom": "O79", "isotope": "O-17", "isotropic": -13.9, "principal_values": [-58.2, 7.0, 9.5]}], "localised_orbitals": [{"eV": 0.88, "spin": "up", "filling": 1.0, "share_on_the_near_atoms": 0.92, "largest_shares": {"C271": 0.43, "O79": 0.16, "H272": 0.08}}, {"eV": 3.65, "spin": "down", "filling": 0.0, "share_on_the_near_atoms": 0.89, "largest_shares": {"C271": 0.39, "Ga47": 0.1, "O79": 0.1, "H272": 0.1}}], "included_correction_for_periodic_images_eV": 0.32}, {"charge": "+1", "net_spin_moment_mu_B": 0, "atoms": [{"atom": "C271", "bonds_angstrom": {"H272": 1.088, "O79": 1.498, "Ga41": 1.935, "Ga47": 2.024}, "bond_angles_degrees": [103.0, 105.4, 107.0, 110.7, 113.7, 116.1], "iao_charge": -0.47}, {"atom": "H272", "bonds_angstrom": {"C271": 1.088}, "iao_charge": 0.14}, {"atom": "Ga33", "bonds_angstrom": {"O86": 1.907, "O76": 1.91, "O62": 1.922, "O70": 1.967, "O65": 1.969}, "iao_charge": 1.13, "iao_charge_in_the_clean_stack": 1.12}, {"atom": "O79", "bonds_angstrom": {"C271": 1.498, "Ga38": 1.893, "Ga32": 2.085}, "bond_angles_degrees": [105.4, 110.3, 122.3], "iao_charge": -0.55, "iao_charge_in_the_clean_stack": -0.77}], "new_bonds_angstrom": {"Ga41–C271": 1.93, "Ga47–C271": 2.02, "O79–C271": 1.5, "C271–H272": 1.09}, "broken_bonds_angstrom": {"Ga33–O79": 2.97}, "largest_move_of_a_host_atom_angstrom": {"within 5 Å": 0.82, "beyond": 0.09}, "localised_orbitals": [{"eV": 0.08, "spin": "both", "filling": 1.0, "share_on_the_near_atoms": 0.77, "largest_shares": {"C271": 0.2, "O79": 0.17, "H272": 0.09, "O99": 0.08}}, {"eV": 0.92, "spin": "both", "filling": 1.0, "share_on_the_near_atoms": 0.89, "largest_shares": {"C271": 0.36, "Ga41": 0.08, "Ga47": 0.08, "O79": 0.08}}], "included_correction_for_periodic_images_eV": 0.07}, {"charge": "0", "net_spin_moment_mu_B": 1, "atoms": [{"atom": "C271", "bonds_angstrom": {"H272": 1.079, "Ga41": 1.92, "Ga47": 2.039, "Ga46": 2.179}, "bond_angles_degrees": [93.4, 100.8, 104.9, 113.9, 120.2, 122.0], "iao_charge": -0.66}, {"atom": "H272", "bonds_angstrom": {"C271": 1.079}, "iao_charge": 0.16}], "new_bonds_angstrom": {"Ga41–C271": 1.92, "Ga46–C271": 2.18, "Ga47–C271": 2.04, "C271–H272": 1.08}, "largest_move_of_a_host_atom_angstrom": {"within 5 Å": 0.13, "beyond": 0.05}, "hirshfeld_spins": {"C271": 0.55, "Ga46": 0.09}, "hyperfine_couplings_MHz": [{"atom": "Ga46", "isotope": "Ga-69", "isotropic": 187.2, "principal_values": [155.0, 156.8, 249.7]}, {"atom": "C271", "isotope": "C-13", "isotropic": 41.6, "principal_values": [-21.9, -20.1, 166.7]}, {"atom": "Ga41", "isotope": "Ga-69", "isotropic": -149.6, "principal_values": [-155.3, -152.0, -141.3]}, {"atom": "Ga47", "isotope": "Ga-69", "isotropic": 108.3, "principal_values": [88.4, 90.3, 146.1]}], "localised_orbitals": [{"eV": 0.59, "spin": "up", "filling": 1.0, "share_on_the_near_atoms": 0.81, "largest_shares": {"C271": 0.34, "Ga41": 0.08, "O99": 0.07, "O121": 0.06}}, {"eV": 0.67, "spin": "up", "filling": 1.0, "share_on_the_near_atoms": 0.82, "largest_shares": {"C271": 0.45}}, {"eV": 0.84, "spin": "down", "filling": 1.0, "share_on_the_near_atoms": 0.84, "largest_shares": {"C271": 0.37, "Ga41": 0.09, "O121": 0.06, "O112": 0.06}}, {"eV": 3.44, "spin": "down", "filling": 0.0, "share_on_the_near_atoms": 0.88, "largest_shares": {"C271": 0.46, "Ga46": 0.1, "H272": 0.07}}], "included_correction_for_periodic_images_eV": 0.0}, {"charge": "−1", "net_spin_moment_mu_B": 0, "atoms": [{"atom": "C271", "bonds_angstrom": {"H272": 1.082, "Ga41": 1.89, "Ga47": 1.945, "Ga46": 1.95}, "bond_angles_degrees": [102.5, 103.5, 107.2, 107.6, 117.3, 118.1], "iao_charge": -0.93}, {"atom": "H272", "bonds_angstrom": {"C271": 1.082}, "iao_charge": 0.15}], "new_bonds_angstrom": {"Ga41–C271": 1.89, "Ga46–C271": 1.95, "Ga47–C271": 1.95, "C271–H272": 1.08}, "largest_move_of_a_host_atom_angstrom": {"within 5 Å": 0.12, "beyond": 0.06}, "localised_orbitals": [{"eV": 1.45, "spin": "both", "filling": 1.0, "share_on_the_near_atoms": 0.82, "largest_shares": {"C271": 0.36, "Ga41": 0.11, "O121": 0.08}}, {"eV": 1.9, "spin": "both", "filling": 1.0, "share_on_the_near_atoms": 0.91, "largest_shares": {"C271": 0.43, "Ga46": 0.08, "Ga47": 0.08}}], "included_correction_for_periodic_images_eV": 0.1}], "hydrogen's_vibrations_in_r²SCAN": {"charge": "+1", "stretches_with_only_that_bond's_atoms_moving_per_cm": [{"bond": "C271–H272", "length_angstrom": 1.088, "with_H": {"harmonic": 3077, "anharmonic_fundamental": 2954}, "with_D": {"harmonic": 2259, "anharmonic_fundamental": 2192}}], "harmonic_modes_of_its_H_with_all_other_atoms_held_per_cm": [796, 1273, 2976], "their_zero_point_energy_eV": {"H": 0.313, "D": 0.221}}, "higher_forms_with_the_passivant": {"charge +5": {"HSE06": [{"eV_higher": 0.22, "net_spin_moment_mu_B": 0, "new_bonds_angstrom": {"Ga41–C271": 2.06, "Ga47–O255": 2.02, "O76–H272": 0.96, "O79–C271": 1.28, "O105–C271": 1.27, "Al153–O211": 1.95, "Al171–O217": 1.81, "Al186–O248": 1.97}, "broken_bonds_angstrom": {"Ga32–O79": 2.34, "Ga33–O79": 2.91, "Ga47–O105": 3.14, "Ga47–O112": 2.41, "Ga48–O105": 2.96, "O129–Al171": 2.69, "Al173–O248": 2.69, "Al181–O233": 2.42}}], "r²SCAN": [{"eV_higher": 0.14, "net_spin_moment_mu_B": 0, "new_bonds_angstrom": {"Ga41–C271": 2.06, "Ga47–O255": 2.04, "O76–H272": 0.97, "O79–C271": 1.29, "O105–C271": 1.27, "Al153–O211": 1.97, "Al171–O217": 1.83, "Al186–O248": 1.98}, "broken_bonds_angstrom": {"Ga32–O79": 2.32, "Ga33–O79": 2.85, "Ga47–O105": 3.1, "Ga47–O112": 2.34, "Ga48–O105": 2.94, "O129–Al171": 2.6, "Al173–O248": 2.69, "Al181–O233": 2.4}}, {"eV_higher": 0.2, "net_spin_moment_mu_B": 0, "new_bonds_angstrom": {"Ga41–C271": 2.05, "Ga47–O255": 2.05, "O73–H272": 0.98, "O79–C271": 1.29, "O105–C271": 1.27, "Al153–O211": 1.96, "Al171–O217": 1.85, "Al186–O248": 1.98}, "broken_bonds_angstrom": {"Ga32–O79": 2.3, "Ga33–O79": 2.88, "Ga47–O105": 3.05, "Ga47–O112": 2.31, "Ga48–O105": 2.98, "O129–Al171": 2.53, "Al173–O248": 2.68}}, {"eV_higher": 0.24, "net_spin_moment_mu_B": 0, "new_bonds_angstrom": {"Ga41–C271": 2.04, "Ga47–O255": 2.05, "O79–C271": 1.28, "O84–H272": 1.04, "O105–C271": 1.28, "Al153–O211": 1.97, "Al171–O217": 1.85, "Al186–O248": 1.97}, "broken_bonds_angstrom": {"Ga32–O79": 2.34, "Ga33–O79": 2.87, "Ga47–O105": 3.03, "Ga48–O105": 2.95, "O129–Al171": 2.53, "Al173–O248": 2.69, "Al181–O233": 2.41}}, {"eV_higher": 0.91, "net_spin_moment_mu_B": 0, "new_bonds_angstrom": {"Ga41–C271": 2.07, "Ga47–O255": 2.06, "O79–C271": 1.29, "O105–C271": 1.28, "O145–H272": 1.01, "Al153–O211": 1.94, "Al171–O217": 1.86, "Al186–O248": 1.97}, "broken_bonds_angstrom": {"Ga32–O79": 2.31, "Ga33–O79": 2.8, "Ga47–O105": 2.99, "Ga48–O105": 2.96, "O129–Al171": 2.49, "Al173–O248": 2.71, "Al181–O233": 2.47}}]}, "charge +3": {"r²SCAN": [{"eV_higher": 0.61, "net_spin_moment_mu_B": 0, "new_bonds_angstrom": {"Ga41–C271": 2.0, "Ga47–C271": 2.08, "O79–C271": 1.27, "O105–H272": 1.0}, "broken_bonds_angstrom": {"Ga32–O79": 2.51, "Ga33–O79": 3.22, "Ga47–O105": 2.55}}, {"eV_higher": 0.74, "net_spin_moment_mu_B": 0, "new_bonds_angstrom": {"Ga41–C271": 1.98, "Ga47–C271": 2.07, "O79–C271": 1.28, "O99–H272": 1.06}, "broken_bonds_angstrom": {"Ga32–O79": 2.48, "Ga33–O79": 3.24}}, {"eV_higher": 0.93, "net_spin_moment_mu_B": 0, "new_bonds_angstrom": {"Ga41–O84": 2.28, "Ga41–O115": 2.16, "Ga47–C271": 2.11, "O79–C271": 1.27, "C271–H272": 1.1}, "broken_bonds_angstrom": {"Ga32–O79": 2.37, "Ga33–O79": 3.19}}, {"eV_higher": 0.97, "net_spin_moment_mu_B": 0, "new_bonds_angstrom": {"Ga41–C271": 1.99, "Ga47–C271": 2.08, "O73–H272": 0.99, "O79–C271": 1.28}, "broken_bonds_angstrom": {"Ga32–O79": 2.44, "Ga33–O79": 3.25}}, {"eV_higher": 1.11, "net_spin_moment_mu_B": 0, "new_bonds_angstrom": {"Ga41–C271": 1.99, "Ga47–C271": 2.05, "O79–C271": 1.28, "O145–H272": 1.04}, "broken_bonds_angstrom": {"Ga32–O79": 2.44, "Ga33–O79": 3.21}}, {"eV_higher": 1.23, "net_spin_moment_mu_B": 0, "new_bonds_angstrom": {"Ga41–C271": 2.01, "Ga47–C271": 2.01, "O79–C271": 1.46, "O105–C271": 1.48, "O109–H272": 0.97, "Al171–O217": 1.83, "Al186–O248": 2.0}, "broken_bonds_angstrom": {"Ga33–O79": 2.89, "Ga47–O105": 2.31, "Ga48–O105": 2.67, "O129–Al171": 2.83, "Al152–O217": 2.44, "Al173–O248": 2.65}}, {"eV_higher": 1.43, "net_spin_moment_mu_B": 0, "new_bonds_angstrom": {"Ga41–C271": 2.07, "O79–C271": 1.45, "O112–C271": 1.45, "C271–H272": 1.08}, "broken_bonds_angstrom": {"Ga33–O79": 2.57, "Ga53–O112": 2.75, "Ga54–O112": 3.32}}]}, "charge +2": {"r²SCAN": [{"eV_higher": 0.35, "net_spin_moment_mu_B": 1, "new_bonds_angstrom": {"Ga41–C271": 2.13, "Ga47–C271": 2.12, "O79–C271": 1.4, "C271–H272": 1.11}, "broken_bonds_angstrom": {"Ga33–O79": 3.03}}, {"eV_higher": 0.4, "net_spin_moment_mu_B": 1, "new_bonds_angstrom": {"Ga41–C271": 1.93, "Ga47–C271": 2.01, "O79–C271": 1.42, "O105–H272": 0.99}, "broken_bonds_angstrom": {"Ga33–O79": 3.1, "Ga47–O105": 2.48}}, {"eV_higher": 0.47, "net_spin_moment_mu_B": 1, "new_bonds_angstrom": {"Ga41–C271": 1.9, "Ga47–C271": 2.02, "O79–C271": 1.42, "O99–H272": 1.04}, "broken_bonds_angstrom": {"Ga33–O79": 3.13}}, {"eV_higher": 0.66, "net_spin_moment_mu_B": 1, "new_bonds_angstrom": {"Ga41–C271": 1.93, "Ga47–C271": 2.04, "O73–H272": 0.99, "O79–C271": 1.43}, "broken_bonds_angstrom": {"Ga33–O79": 3.17}}, {"eV_higher": 0.82, "net_spin_moment_mu_B": 1, "new_bonds_angstrom": {"Ga41–C271": 1.93, "Ga47–C271": 2.0, "O79–C271": 1.43, "O145–H272": 1.03}, "broken_bonds_angstrom": {"Ga33–O79": 3.14}}]}, "charge +1": {"r²SCAN": [{"eV_higher": 0.09, "net_spin_moment_mu_B": 0, "new_bonds_angstrom": {"Ga41–C271": 1.93, "Ga46–C271": 2.03, "O73–C271": 1.53, "C271–H272": 1.09}, "broken_bonds_angstrom": {"Ga31–O73": 2.88}}, {"eV_higher": 0.86, "net_spin_moment_mu_B": 0, "new_bonds_angstrom": {"Ga41–C271": 1.95, "Ga46–H272": 1.85, "Ga47–C271": 2.1, "O73–C271": 1.5, "C271–H272": 1.09}, "broken_bonds_angstrom": {"Ga31–O73": 3.26}}, {"eV_higher": 0.91, "net_spin_moment_mu_B": 0, "new_bonds_angstrom": {"Ga41–C271": 1.95, "Ga46–C271": 2.09, "Ga47–H272": 1.85, "O79–C271": 1.5, "C271–H272": 1.09}, "broken_bonds_angstrom": {"Ga33–O79": 3.25, "Ga46–O125": 2.51}}, {"eV_higher": 1.15, "net_spin_moment_mu_B": 2, "new_bonds_angstrom": {"Ga41–C271": 1.97, "Ga46–C271": 2.29, "Ga47–C271": 2.24, "C271–H272": 1.07}}, {"eV_higher": 2.35, "net_spin_moment_mu_B": 0, "new_bonds_angstrom": {"Ga41–C271": 1.95, "Ga46–C271": 2.01, "Ga47–C271": 1.98, "O112–H272": 0.99}, "broken_bonds_angstrom": {"Ga53–O112": 2.55}}, {"eV_higher": 2.4, "net_spin_moment_mu_B": 0, "new_bonds_angstrom": {"Ga41–C271": 1.94, "Ga46–C271": 2.0, "Ga47–C271": 2.0, "O111–H272": 0.99}, "broken_bonds_angstrom": {"Ga53–O111": 2.55}}]}, "charge 0": {"r²SCAN": [{"eV_higher": 1.0, "net_spin_moment_mu_B": 1, "new_bonds_angstrom": {"Ga41–C271": 1.86, "Ga46–C271": 1.95, "Ga47–C271": 1.95, "O96–H272": 1.04}}, {"eV_higher": 1.19, "net_spin_moment_mu_B": 1, "new_bonds_angstrom": {"Ga41–C271": 1.88, "Ga46–C271": 1.92, "Ga47–C271": 1.93, "O144–H272": 1.03}}, {"eV_higher": 1.24, "net_spin_moment_mu_B": 1, "new_bonds_angstrom": {"Ga41–C271": 1.88, "Ga46–C271": 1.94, "Ga47–C271": 1.91, "O145–H272": 1.02}}, {"eV_higher": 1.82, "net_spin_moment_mu_B": 1, "new_bonds_angstrom": {"Ga41–C271": 1.91, "Ga46–C271": 1.97, "Ga47–C271": 1.97, "Ga47–H272": 1.94, "O112–H272": 1.03}, "broken_bonds_angstrom": {"Ga47–O112": 2.45, "Ga47–O121": 2.44}}, {"eV_higher": 1.88, "net_spin_moment_mu_B": 1, "new_bonds_angstrom": {"Ga41–C271": 1.9, "Ga46–C271": 1.94, "Ga47–C271": 1.95, "O111–H272": 0.99}, "broken_bonds_angstrom": {"Ga46–O111": 2.32, "Ga53–O111": 2.48}}]}, "charge −1": {"r²SCAN": [{"eV_higher": 1.07, "net_spin_moment_mu_B": 0, "new_bonds_angstrom": {"Ga41–C271": 1.88, "Ga46–C271": 1.95, "Ga47–C271": 1.94, "C271–H272": 1.1}}, {"eV_higher": 2.12, "net_spin_moment_mu_B": 0, "new_bonds_angstrom": {"Ga38–C271": 2.21, "Ga41–C271": 1.92, "Ga46–C271": 1.98, "Ga47–C271": 1.97, "O105–H272": 1.0}, "broken_bonds_angstrom": {"Ga46–O125": 2.45, "Ga47–O105": 2.55}}]}}, "charges_tried_and_not_held_with_the_passivant": {"r²SCAN": {"+7": "a hole lay in the stack's own filled states, wholly or in part", "−3": "an electron lay in the stack's own empty states, wholly or in part"}}, "run_times": ["r²SCAN relaxation in our DFT code, 23 runs (270 to 271 atoms): 60 to 564 s each on 16 vCPUs (AMD EPYC, AMD EPYC 9755, AMD EPYC 9R45, Intel Xeon, Intel Xeon 6975P-C).", "search of the defect's forms with the learned potential PET-MAD, 6 runs (270 to 271 atoms): 301 to 512 s each on 16 vCPUs (AMD EPYC, Intel Xeon).", "r²SCAN single point with a search for lower states in our DFT code, 3 runs (270 to 271 atoms): 108 to 288 s each on 16 vCPUs (AMD EPYC, Intel Xeon 6975P-C, Intel Xeon Platinum 8488C).", "r²SCAN rough single points on the proposed forms in our DFT code, 18 runs (270 to 271 atoms): 46 to 859 s each on 16 vCPUs (AMD EPYC, AMD EPYC 9755, Intel Xeon, Intel Xeon 6975P-C, Intel Xeon Platinum 8259CL).", "r²SCAN relaxation in our DFT code, 124 runs (270 to 271 atoms): 10 to 34 s each on one H100.", "relaxations with a learned potential, and not DFT, 31 runs (270 to 271 atoms): 4 to 20 s each on one shared H100.", "r²SCAN single point with a search for lower states in our DFT code, 16 runs (270 to 271 atoms): 12 to 22 s each on one H100.", "HSE06 relaxation in our DFT code, 4 runs (270 to 271 atoms): 278 to 2,872 s each on 16 vCPUs (AMD EPYC, Intel Xeon, Intel Xeon 6975P-C).", "HSE06 single point with a search for lower states in our DFT code, 3 runs (270 to 271 atoms): 558 to 872 s each on 32 vCPUs (AMD EPYC, Intel Xeon).", "HSE06 relaxation in our DFT code, 18 runs (270 to 271 atoms): 16 to 30 s each on one H100.", "HSE06 single point with a search for lower states in our DFT code, 15 runs (270 to 271 atoms): 36 to 72 s each on one H100.", "HISS single point with a search for lower states in our DFT code, 14 runs (270 to 271 atoms): 50 to 93 s each on one H100.", "HISS single point with a search for lower states in our DFT code (270 atoms): 734 s on 32 vCPUs (AMD EPYC).", "TASK single point with a search for lower states in our DFT code, 14 runs (270 to 271 atoms): 12 to 22 s each on one H100.", "TASK single point with a search for lower states in our DFT code (270 atoms): 107 s on 16 vCPUs (AMD EPYC).", "r²SCAN displacements of hydrogen in our DFT code (271 atoms): 835 s on 16 vCPUs (AMD EPYC 9755)."]}